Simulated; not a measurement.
{"material": "amorphous Ge₂₄As₁₄Sb₆Te₅₆", "family": "selector and phase-change alloys", "design": {"base": "Te", "second": "Sb", "second_percent": 6, "third": "As", "third_percent": 14, "fourth": "Ge", "fourth_percent": 24}, "nominal_atomic_percent": {"As": 14.0, "Ge": 24.0, "Sb": 6.0, "Te": 56.0}, "method": "One cell of this glass, which learned potentials quenched from the melt and DFT then relaxed. One cell's values scatter about the glass's. The melts were cooled under a load, which was chosen to bring six trial glasses near their measured densities. So fast a quench leaves more disorder than a real glass has, and the composition may really crystallise or unmix. VASP then calculated the cells in r²SCAN+rVV10 at one k-point, without spin. A cell counts as relaxed if no force is over 0.15 eV/Å. A learned potential proposes how the ions follow a strain or a field, and directions in which it slides are pinned. That can leave one cell's modulus a fifth too high. The moduli are Voigt's averages, an upper bound. Neighbours are counted within 0.4 Å of the sum of their covalent radii but not across four-membered rings, and their means are over the atoms. The mean bond length averages each kind of bond's median. The formation energy is from the elements' crystals and molecules, whose runs had their own cutoff and k-meshes, with no correction. The electrons' responses are plain r²SCAN's. The spectrum is of independent electrons on a finer mesh, with the empty bands raised by HSE06's shift. Tauc's line is fitted where α is 100,000 to 400,000 per cm. The index is at 1550 nm, from that spectrum alone. The index leaves out the defects' absorption, below the Tauc gap or under 0.25 eV in r²SCAN. A nearly gapless cell's index can be a fifth from the others'.", "check_against_measurements": {"summary": "Against measurements on chalcogenide films and glasses, this method's mean error, and its root-mean-square error in a change, were: density 3% low and 4% (32 cases, and 1 with no value); Young's modulus 14% low and 20% (32 cases); index 7% high and 11% (18 cases); dielectric constant κ 4% high and 24% (8 cases, and 2 with no value); Tauc gap 22% low and 29% (27 cases). Over amorphous materials of all sorts, they were 1% high and 2% for 50 bond lengths, and 1% high and 13% for 53 coordination numbers. Between like materials the Tauc gap did no better than predicting no change. There were too few cases to judge dielectric constant κ. No formation energy or thermal conductivity was compared.", "properties": {"density": {"bar": "met", "least_change_taken_as_resolved": "10%"}, "Young's modulus": {"bar": "missed, with an error in a change of 20%, against a bar of 13% and 44% for predicting no change", "least_change_taken_as_resolved": "22%"}, "refractive index": {"bar": "missed, with an error in a change of 11%, against a bar of 3.5% and 22% for predicting no change", "least_change_taken_as_resolved": "13%"}, "mean bond length": {"bar": "missed, with an error in a change of 2.7% among films, against a bar of 2% and 22% for predicting no change", "least_change_taken_as_resolved": "4%"}, "mean coordination number": {"bar": "missed, with an error in a change of 13% (15% among films), against a bar of 10% and 69% for predicting no change", "least_change_taken_as_resolved": "17%"}}, "failed": {"Tauc gap, between like materials": "an error in a change of 29%, against a bar of 9% and 24% for predicting no change"}}, "atoms_in_the_cell": {"As": 14, "Ge": 24, "Sb": 6, "Te": 56}, "density_g_per_cm3": 5.203, "youngs_modulus_gpa": 21.072, "mean_coordination": 2.76, "mean_bond_length_angstrom": 2.662, "formation_energy_ev_per_atom": 0.055, "refractive_index": 4.031, "tauc_gap_ev": 0.731, "bulk_modulus_gpa": 14.749, "shear_modulus_gpa": 8.349, "hse06_gap_between_levels_at_gamma_ev": 0.832, "failures": ["It gave no response to a field. The electrons didn't reach self-consistency."], "structure_from_the_learned_potential": {"cubic_cell_side_angstrom": 14.972, "positions_angstrom": {"As": [[3.853, 8.152, 9.755], [7.717, 11.444, 7.746], [5.628, 12.963, 1.09], [2.927, 2.889, 12.746], [8.798, 4.147, 7.848], [7.638, 7.208, 9.342], [7.694, 3.758, 12.456], [12.591, 14.915, 12.61], [5.922, 10.89, 2.415], [3.17, 0.598, 0.067], [0.8, 5.916, 4.082], [10.679, 0.486, 14.068], [1.745, 4.954, 13.57], [6.806, 12.475, 4.18]], "Ge": [[11.464, 14.867, 1.374], [12.311, 8.186, 0.363], [2.927, 13.809, 13.273], [7.516, 5.017, 3.939], [14.156, 14.016, 14.354], [4.132, 5.942, 10.864], [12.898, 9.906, 8.726], [8.141, 5.874, 6.178], [5.396, 3.007, 13.254], [3.373, 0.228, 4.489], [13.327, 8.796, 12.27], [3.863, 6.086, 13.297], [9.945, 11.415, 8.795], [6.823, 14.318, 12.487], [10.953, 3.078, 11.372], [4.93, 13.703, 7.631], [6.137, 8.797, 10.493], [10.019, 11.354, 2.636], [7.97, 1.138, 4.958], [10.696, 6.552, 3.275], [1.097, 0.023, 7.78], [4.082, 8.451, 13.51], [2.657, 7.401, 2.043], [3.011, 14.463, 10.896]], "Sb": [[0.608, 7.015, 9.275], [14.882, 0.345, 3.344], [9.348, 5.972, 14.581], [10.985, 3.207, 6.636], [12.197, 14.452, 8.695], [12.383, 5.812, 6.96]], "Te": [[5.672, 1.331, 3.461], [4.575, 12.012, 5.527], [2.324, 6.013, 6.248], [0.56, 8.381, 3.221], [6.364, 7.579, 7.061], [11.772, 9.009, 2.79], [6.754, 11.335, 10.257], [13.326, 5.093, 4.425], [1.761, 2.378, 3.812], [12.88, 2.521, 13.125], [12.44, 1.732, 2.954], [12.916, 12.715, 1.269], [11.972, 5.603, 0.517], [14.716, 8.651, 14.497], [8.665, 10.744, 4.903], [10.315, 13.223, 10.62], [13.338, 6.528, 10.906], [3.324, 9.541, 0.704], [1.042, 12.39, 7.683], [3.474, 1.015, 7.211], [9.241, 13.217, 14.361], [6.964, 2.468, 7.076], [2.52, 3.95, 10.35], [14.503, 8.599, 7.171], [12.019, 11.789, 7.13], [8.719, 1.652, 11.189], [0.275, 4.635, 7.819], [8.736, 3.296, 0.009], [14.14, 10.812, 10.812], [3.201, 13.589, 1.837], [0.398, 1.1, 0.417], [7.716, 14.129, 7.684], [1.881, 4.953, 1.213], [10.587, 8.998, 9.582], [8.087, 10.341, 1.036], [6.348, 4.977, 9.968], [0.745, 0.632, 10.306], [6.635, 8.645, 13.025], [9.359, 3.207, 3.762], [5.653, 5.11, 14.832], [6.087, 0.896, 14.616], [5.232, 0.738, 10.571], [0.923, 12.222, 13.655], [8.083, 7.017, 2.376], [5.011, 12.211, 13.518], [14.051, 0.777, 6.378], [10.32, 14.782, 6.583], [12.357, 2.558, 9.217], [2.549, 9.391, 11.648], [3.3, 12.251, 9.29], [5.045, 4.224, 3.784], [10.195, 5.544, 11.653], [8.992, 14.225, 2.003], [4.33, 7.162, 4.064], [10.938, 9.149, 13.323], [10.17, 7.495, 5.897]]}}, "structure_relaxed_by_dft": {"cubic_cell_side_angstrom": 15.044, "positions_angstrom": {"As": [[3.882, 8.157, 9.823], [7.745, 11.487, 7.731], [5.614, 13.028, 1.08], [2.97, 2.895, 12.857], [8.84, 4.168, 7.901], [7.69, 7.235, 9.42], [7.772, 3.747, 12.572], [12.613, 14.952, 12.668], [5.948, 11.0, 2.469], [3.147, 0.561, 0.073], [0.764, 5.898, 4.04], [10.721, 0.516, 14.131], [1.755, 4.95, 13.637], [6.839, 12.608, 4.204]], "Ge": [[11.536, 14.94, 1.374], [12.413, 8.198, 0.394], [2.908, 13.856, 13.324], [7.535, 5.053, 3.95], [14.205, 14.055, 14.415], [4.159, 5.957, 10.964], [12.978, 9.979, 8.759], [8.186, 5.875, 6.199], [5.463, 3.006, 13.336], [3.37, 0.252, 4.524], [13.432, 8.857, 12.334], [3.892, 6.089, 13.415], [9.984, 11.455, 8.799], [6.84, 14.39, 12.598], [11.063, 3.088, 11.398], [4.956, 13.789, 7.653], [6.171, 8.847, 10.539], [10.069, 11.487, 2.714], [8.009, 1.153, 4.984], [10.791, 6.544, 3.278], [1.13, 0.14, 7.757], [4.111, 8.466, 13.601], [2.713, 7.409, 2.025], [2.981, 14.536, 10.954]], "Sb": [[0.659, 7.066, 9.327], [14.964, 0.361, 3.393], [9.399, 5.965, 14.714], [10.983, 3.26, 6.627], [12.194, 14.517, 8.7], [12.394, 5.85, 7.014]], "Te": [[5.664, 1.324, 3.497], [4.564, 12.174, 5.506], [2.245, 6.004, 6.252], [0.57, 8.376, 3.182], [6.42, 7.577, 7.136], [11.832, 9.027, 2.803], [6.771, 11.383, 10.277], [13.394, 5.057, 4.475], [1.741, 2.428, 3.837], [13.036, 2.496, 13.086], [12.52, 1.724, 2.963], [12.942, 12.741, 1.251], [12.071, 5.604, 0.537], [14.821, 8.659, 14.568], [8.614, 10.79, 4.933], [10.321, 13.289, 10.617], [13.393, 6.62, 10.916], [3.356, 9.603, 0.71], [1.057, 12.587, 7.61], [3.55, 1.109, 7.206], [9.217, 13.328, 14.454], [6.988, 2.505, 7.093], [2.572, 3.911, 10.454], [14.569, 8.618, 7.222], [12.055, 11.832, 7.133], [8.84, 1.648, 11.319], [0.315, 4.66, 7.894], [8.735, 3.28, 0.082], [14.212, 10.902, 10.86], [3.196, 13.612, 1.827], [0.392, 1.072, 0.428], [7.727, 14.175, 7.697], [1.937, 4.937, 1.214], [10.672, 9.06, 9.622], [8.128, 10.512, 1.072], [6.397, 5.016, 10.056], [0.739, 0.659, 10.304], [6.657, 8.725, 13.085], [9.383, 3.244, 3.781], [5.73, 5.109, 14.932], [6.073, 0.862, 14.754], [5.212, 0.69, 10.653], [0.941, 12.237, 13.792], [8.137, 7.047, 2.372], [5.027, 12.309, 13.509], [14.149, 0.905, 6.371], [10.322, 14.788, 6.518], [12.407, 2.542, 9.202], [2.62, 9.442, 11.722], [3.234, 12.336, 9.29], [5.027, 4.29, 3.809], [10.275, 5.521, 11.741], [9.07, 14.277, 2.07], [4.342, 7.158, 4.093], [11.049, 9.189, 13.433], [10.246, 7.509, 5.903]]}}, "run_times": ["melt and quench on a learned NEP in LAMMPS, and an anneal on PET-MAD-S 1.6, 6 runs (100 atoms): 1,176 to 1,592 s each on 4 vCPUs (AMD EPYC).", "r²SCAN+rVV10 relaxation in VASP, 6 runs (100 atoms): 568 to 1,984 s each on 16 vCPUs (AMD EPYC, Intel Xeon).", "r²SCAN response to a field in VASP, with no result, 2 runs: 117 to 8,445 s each on 16 vCPUs (AMD EPYC).", "r²SCAN+rVV10 elastic constants in VASP, 6 runs (100 atoms): 879 to 2,001 s each on 16 vCPUs (AMD EPYC).", "HSE06 levels in VASP, 4 runs (100 atoms): 229 to 313 s each on 16 vCPUs (AMD EPYC).", "r²SCAN optical spectrum in VASP, 4 runs (100 atoms): 479 to 1,004 s each on 16 vCPUs (AMD EPYC, Intel Xeon).", "r²SCAN response to a field in VASP, 2 runs (100 atoms): 2,780 to 3,408 s each on 16 vCPUs (AMD EPYC, Intel Xeon).", "r²SCAN+rVV10 force constants in VASP, 2 runs (100 atoms): 700 to 1,342 s each on 16 vCPUs (AMD EPYC)."]}